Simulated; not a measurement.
{"formula": "Ca(SH)Br", "space_group": "P6_3mc", "property": "orbital make-up of the electronic states", "method": {"name": "r²SCAN+rVV10, with Löwdin's projections of the states", "program": "our DFT code", "known_error": "In our tests on 61 crystals, our DFT code and VASP agreed within 0.05 eV on a centre and 1 point on a share nine times in ten, but another choice of orbitals often changes a share by 10 to 60% of itself, and typically moves a centre by 0.1 eV, or by 0.3 for an early metal's d and 0.7 for a metal's p."}, "notes": ["Our DFT code projects the states on free atoms' orbitals, made orthogonal by Löwdin's method, and our own script averages over energy, so counts and shares are approximate.", "A shell's centre is the mean energy of the middle 80% of its filled states, over all its element's atoms, and its marks are the means around their 10% and 90% points. Its count includes its share of the bonds, so a formally empty shell has one too.", "Energies are from the valence-band top, and states are counted down to −12 eV, or −17 for S 3p and Br 4p. A shell may have gaps between its marks, so its centre is a mean and needn't be a level. Weight in a distant band can pull a mark far out, and the centre too.", "The shares of the highest filled and the lowest empty state are means over any states that are degenerate with them. Those within 0.3 eV can differ, since a flatter band nearby can outweigh that state.", "The rest of the states lies in shells that aren't named, such as most elements' outer s, or in no orbital, as between the atoms. Most metals' empty p shells aren't projected on, so their neighbours' counts and shares take in part of that weight.", "The empty d shell of Ca is projected on for the shares, and not for the counts.", "The d shell of Ca is wide enough to take in part of the neighbours' states, so its weight in the filled states can be too high.", "These states are calculated without spin–orbit coupling, which would split Br 4p.", "The remaining notes are on the crystal's structure and ground state.", "The gap in r²SCAN+rVV10 is typically 20 to 30% too narrow, by our tests."], "values": {"filled_shells": {"H 1s": {"electrons_per_atom": 0.8, "centre_eV": -7.34, "lower_mark_eV": -11.8, "upper_mark_eV": -3.8}, "S 3p": {"electrons_per_atom": 5.0, "centre_eV": -1.33, "lower_mark_eV": null, "upper_mark_eV": -0.2}, "Br 4p": {"electrons_per_atom": 5.7, "centre_eV": -1.54, "lower_mark_eV": -2.1, "upper_mark_eV": -0.7}}, "shares_within_0.3_eV_of_the_valence_band_top_percent": {"S 3p": 77, "Br 4p": 16, "Ca 3d": 6, "the rest": 1}, "shares_within_0.3_eV_of_the_conduction_band_bottom_percent": {"Ca 3d": 67, "H 1s": 10, "S 3p": 4, "Br 4p": 2, "the rest": 17}, "shares_of_the_highest_filled_state_percent": {"S 3p": 73, "Br 4p": 21, "Ca 3d": 4, "the rest": 1}, "shares_of_the_lowest_empty_state_percent": {"Ca 3d": 70, "H 1s": 9, "S 3p": 4, "Br 4p": 1, "the rest": 17}}, "structure": {"cell": {"a": 4.305, "c": 12.145}, "sites": [["Ca", "2b", "1/3", "2/3", 0], ["H", "2a", 0, 0, 0.2123], ["S", "2a", 0, 0, 0.1019], ["Br", "2b", "1/3", "2/3", 0.365]], "relaxed_in": "r²SCAN+rVV10", "starting_structure": "a calculated one, made by putting other elements into a structure from the Materials Project or the Crystallography Open Database and relaxing it with the learned potential PET-OMat"}, "ground_state": {"method": "r²SCAN+rVV10", "program": "our DFT code", "energy_above_hull_meV_per_atom": 29, "magnetic_order": "none"}, "notes_on_the_results": {"notes": ["Part of S 3p lies far down, among the s bands, which pull its lower mark down to −4.1 eV, so that isn't given as a value."]}, "run_times": {"this_property": ["Our DFT code, r²SCAN+rVV10 single point with density of states, 2 runs (8 atoms, 147 k-points, 1,125-point k-mesh for the density of states): 15 to 16 s each on 16 vCPUs (Intel Xeon).", "Of these, the runs added for the analysis of the shells (methods run: r²SCAN+rVV10) used 4.3 vCPU-minutes.", "Of these, the runs added for the analysis of the band edges (methods run: r²SCAN+rVV10) used 4.0 vCPU-minutes.", "A calculation may also rest on runs that weren't added for it."]}}